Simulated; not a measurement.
{"material": "amorphous Ni₆₁Zr₂₇B₁₂", "family": "amorphous metals", "design": {"base": "Ni", "second": "B", "second_percent": 12, "third": "Zr", "third_percent": 27, "fourth": null, "fourth_percent": 0}, "nominal_atomic_percent": {"B": 12.0, "Ni": 61.0, "Zr": 27.0}, "method": "One cell of this glass, which learned potentials quenched from the melt and DFT then relaxed. One cell's values scatter about the glass's. So fast a quench leaves more disorder than a real glass has, and the composition may really crystallise or unmix. VASP then calculated the cells in r²SCAN at one k-point, without spin. A cell counts as relaxed if no force is over 0.15 eV/Å. For the moduli, our DFT code relaxed the atoms of this cell further, to a tolerance of 0.01 eV/Å, in r²SCAN at one k-point, at VASP's volume and with spin treated as in VASP. No atom moved by more than 0.15 Å. Our DFT code then relaxed the atoms again under each of six strains, at ±1%. A cell gives no moduli if an atom then moves by over 0.15 Å. One k-point is coarse for a metal, so a finer mesh could move the moduli either way. The moduli are Voigt's averages, an upper bound. Neighbours are counted within the mean of their solid-angle shells (but within 0.4 Å of the sum of their covalent radii for a pair of B or P with B, Si, P or Ge), and their means are over the atoms. The mean bond length averages each kind of bond's median. The formation energy is from the elements' crystals and molecules, whose runs had their own cutoff and k-meshes, with no correction.", "check_against_measurements": {"summary": "Against measurements on amorphous metals, this method's mean error, and its root-mean-square error in a change, were: density 3% high and 9% (31 cases); Young's modulus 9% low and 17% (58 cases, and 2 with no value). Over amorphous materials of all sorts, they were 1% high and 2% for 50 bond lengths, and 1% high and 13% for 53 coordination numbers. No formation energy or thermal conductivity was compared. Magnetisations were compared almost only for alloys rich in Fe, Co and Ni. The spins start parallel, so a dilute alloy can keep a moment here and really be no ferromagnet, as Co₄₅Y₅₅ did, with 0.12 T. Moduli for which DFT relaxed the atoms under strain, as here, weren't compared with measurements. In those that were, a learned potential proposed how the atoms shift, which relaxes them less fully, and so gives stiffer values. So this record's method is probably further below measured moduli, on average, than that comparison shows.", "properties": {"density": {"bar": "missed, with an error in a change of 9%, against a bar of 5.5% and 80% for predicting no change", "least_change_taken_as_resolved": "10%"}, "Young's modulus": {"bar": "unchecked", "least_change_taken_as_resolved": "22%"}}}, "atoms_in_the_cell": {"B": 12, "Ni": 61, "Zr": 27}, "density_g_per_cm3": 7.844, "youngs_modulus_gpa": 103.172, "mean_coordination": 11.54, "mean_bond_length_angstrom": 2.612, "formation_energy_ev_per_atom": -0.333, "bulk_modulus_gpa": 172.146, "shear_modulus_gpa": 36.844, "failures": [], "structure_from_the_learned_potential": {"cubic_cell_side_angstrom": 10.956, "positions_angstrom": {"B": [[8.903, 2.719, 1.494], [8.836, 2.2, 5.292], [5.775, 10.876, 5.0], [8.806, 8.267, 10.631], [3.687, 6.26, 2.041], [0.544, 0.257, 5.294], [4.681, 2.636, 8.843], [2.07, 10.433, 5.674], [7.74, 1.116, 9.369], [7.02, 4.469, 7.569], [3.141, 0.707, 2.716], [10.559, 1.384, 9.621]], "Ni": [[5.403, 8.783, 4.57], [2.09, 1.638, 5.512], [6.228, 6.091, 8.469], [10.369, 3.798, 2.379], [9.41, 7.969, 1.609], [0.625, 10.66, 9.335], [1.411, 2.096, 9.413], [1.643, 3.443, 0.701], [2.723, 9.716, 10.229], [3.478, 3.214, 10.295], [7.586, 9.879, 4.793], [3.242, 5.849, 6.113], [8.695, 9.341, 6.913], [9.974, 6.623, 10.297], [7.092, 5.46, 5.83], [1.386, 5.953, 7.645], [6.143, 9.741, 6.696], [4.905, 9.926, 0.084], [4.466, 9.781, 8.568], [0.602, 7.67, 2.919], [6.306, 3.107, 5.756], [3.72, 3.589, 5.266], [3.682, 1.932, 1.354], [5.034, 4.324, 7.311], [10.314, 3.393, 4.787], [3.751, 9.583, 6.313], [3.838, 10.891, 4.358], [3.538, 0.947, 9.465], [2.515, 5.592, 3.721], [9.111, 2.501, 8.866], [7.387, 6.844, 10.348], [7.834, 2.747, 10.835], [3.871, 4.244, 2.055], [2.674, 7.7, 1.115], [10.409, 2.562, 0.255], [9.822, 8.839, 9.007], [10.463, 4.898, 6.856], [1.399, 4.292, 5.532], [3.143, 9.944, 1.804], [1.632, 6.642, 9.909], [9.501, 0.329, 5.554], [6.244, 3.549, 1.661], [7.363, 1.218, 4.326], [8.247, 4.653, 9.26], [0.096, 10.083, 6.98], [3.278, 5.473, 0.126], [7.451, 1.491, 1.983], [6.636, 2.706, 8.479], [4.887, 8.028, 2.15], [5.812, 5.947, 1.478], [3.621, 5.938, 8.607], [9.348, 0.114, 8.522], [2.2, 0.242, 7.614], [8.475, 10.036, 2.628], [7.541, 7.731, 5.636], [8.548, 3.606, 6.674], [1.175, 6.794, 5.307], [10.673, 7.67, 6.913], [7.127, 8.794, 0.774], [1.53, 10.876, 3.617], [10.886, 9.924, 2.135]], "Zr": [[0.073, 4.468, 9.451], [10.28, 8.998, 4.651], [2.631, 3.588, 7.699], [9.014, 10.95, 0.26], [5.755, 1.279, 10.736], [10.87, 2.011, 7.048], [8.548, 5.236, 0.992], [5.667, 4.504, 10.28], [5.841, 10.397, 2.497], [9.988, 1.191, 3.208], [2.927, 8.257, 3.955], [7.855, 3.823, 3.708], [5.037, 2.193, 3.618], [4.662, 7.571, 10.339], [0.514, 8.645, 0.071], [5.082, 5.547, 4.131], [7.503, 0.91, 6.914], [2.015, 8.471, 7.882], [10.003, 5.888, 4.407], [0.938, 5.719, 1.475], [7.376, 7.554, 3.133], [1.424, 0.733, 0.741], [4.469, 1.208, 6.826], [5.086, 7.389, 6.81], [8.635, 6.683, 7.783], [1.852, 2.968, 3.287], [7.037, 9.512, 9.125]]}}, "structure_relaxed_by_dft": {"cubic_cell_side_angstrom": 10.933, "positions_angstrom": {"B": [[8.938, 2.583, 1.46], [8.695, 2.335, 5.321], [5.763, 10.84, 5.007], [8.802, 8.35, 10.589], [3.755, 6.146, 1.935], [0.594, 0.314, 5.408], [4.592, 2.381, 8.918], [2.07, 10.369, 5.638], [7.708, 1.068, 9.313], [6.985, 4.563, 7.557], [3.139, 0.64, 2.74], [10.631, 1.424, 9.552]], "Ni": [[5.428, 8.722, 4.561], [2.188, 1.676, 5.44], [6.242, 6.174, 8.652], [10.288, 3.766, 2.394], [9.368, 7.889, 1.551], [0.696, 10.646, 9.351], [1.498, 2.079, 9.278], [1.661, 3.408, 0.728], [2.671, 9.405, 10.215], [3.486, 3.024, 10.375], [7.582, 9.889, 4.762], [3.222, 6.052, 6.013], [8.639, 9.329, 6.901], [9.946, 6.602, 10.259], [7.269, 5.453, 5.678], [1.404, 5.911, 7.606], [6.118, 9.748, 6.677], [4.722, 9.894, 0.189], [4.491, 9.601, 8.601], [0.631, 7.657, 2.908], [6.371, 3.159, 5.745], [3.713, 3.7, 5.25], [3.811, 1.84, 1.42], [5.123, 4.725, 7.003], [10.164, 3.536, 4.782], [3.759, 9.54, 6.351], [3.806, 10.827, 4.416], [3.463, 0.682, 9.529], [2.456, 5.627, 3.637], [9.096, 2.486, 8.921], [7.419, 6.908, 10.538], [7.787, 2.707, 10.816], [3.784, 4.182, 2.125], [2.634, 7.562, 1.146], [10.445, 2.579, 0.237], [9.843, 8.859, 8.973], [10.407, 5.093, 6.691], [1.416, 4.278, 5.556], [2.896, 9.768, 1.913], [1.663, 6.664, 9.866], [9.501, 0.421, 5.606], [6.044, 3.349, 1.593], [7.326, 1.231, 4.307], [8.208, 4.648, 9.254], [0.073, 10.059, 7.0], [3.221, 5.327, 0.068], [7.422, 1.422, 1.956], [6.564, 2.725, 8.435], [4.823, 7.927, 2.237], [5.818, 5.786, 1.508], [3.657, 6.056, 8.539], [9.375, 0.167, 8.458], [2.126, 0.324, 7.51], [8.468, 10.031, 2.58], [7.752, 7.693, 5.468], [8.576, 3.661, 6.841], [1.051, 6.721, 5.274], [10.634, 7.679, 6.898], [7.107, 9.001, 0.733], [1.497, 10.91, 3.668], [10.872, 9.899, 2.162]], "Zr": [[0.096, 4.446, 9.356], [10.281, 9.057, 4.671], [2.859, 3.674, 7.731], [9.084, 0.092, 0.207], [5.777, 1.146, 10.681], [10.912, 2.142, 6.988], [8.522, 5.09, 0.913], [5.59, 4.385, 10.211], [5.686, 10.39, 2.54], [9.952, 1.19, 3.282], [2.878, 8.245, 4.081], [7.736, 3.758, 3.517], [4.949, 2.18, 3.734], [4.737, 7.492, 10.508], [0.476, 8.61, 0.11], [5.096, 5.619, 4.121], [7.457, 0.934, 6.893], [2.031, 8.425, 7.812], [9.846, 5.971, 4.224], [0.868, 5.678, 1.431], [7.314, 7.572, 2.977], [1.489, 0.729, 0.754], [4.475, 1.194, 6.864], [5.275, 7.392, 6.799], [8.618, 6.697, 7.798], [1.776, 2.985, 3.292], [7.052, 9.489, 9.077]]}}, "run_times": ["tight r²SCAN relaxation in our DFT code, 6 runs (100 atoms): 26 to 173 s each on 16 vCPUs (AMD EPYC, Intel Xeon).", "r²SCAN relaxations in our DFT code at a strain of each sign, 29 runs (100 atoms): 47 to 202 s each on 16 vCPUs (AMD EPYC, Intel Xeon)."]}